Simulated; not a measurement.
{"material": "ZrO2 with Ge on 6.25% of the cation sites and Ti on 6.25% of the cation sites, stress-free", "wanted": "its permittivity, stiffness and piezoelectric constants", "series": ["Fluorite oxides with 2 Ge on cation sites and 2 Ti on cation sites, in a cell of 32 formula units, stress-free: the host changes", "ZrO2 with 2 Ge on cation sites and 2 X on cation sites, in a cell of 32 formula units, stress-free: the element X changes", "ZrO2 with n Ge on cation sites and n Ti on cation sites, in a cell of 32 formula units, stress-free: the number n changes"], "method": "Plane-wave PAW DFT in our DFT code, at 0 K, in a neutral periodic cell of 32 formula units, Zr28Ge2Ti2O64, with a smooth cutoff centred at 570 eV (510 in HSE06). Structures were searched with the learned potential PET-MAD, and relaxed on the forces of r²SCAN+rVV10. The cations are in one fixed quasi-random arrangement. The search for the tetragonal phase leans against forms in which Hf and Zr lose their eighth bond, so such a form can lie lower. The cell's edges are relaxed and its angles held, but for the monoclinic one. Values in r²SCAN, PBEsol, LDA and HSE06 are each relaxed again in that functional, on its own lattice. Gaps are between the last filled and the first empty level on four k-points that include Γ, after a search for lower electronic states. Optical permittivities and Born charges are by perturbation theory, on k-points that our DFT code refines. The ions' harmonic response, the stiffness and the Berry phases are by finite differences on the k-point (¼, ¼, ¼), and in HSE06 on those four points.", "definitions": "Permittivities are relative and at fixed strain, stiffnesses are at fixed field, and piezoelectric constants are the proper ones. All are those of one domain, with no part from moving walls, hopping defects or a change of phase. Axes 1, 2 and 3 are x, y and z, which lie along or near each cell's a, b and c. In the polar phase a is the long axis, and c points along the polarisation as counted from the fluorite structure. The tetragonal phase has a cell like the fluorite's, and its fourfold axis is that of its largest shift, which is usually a. d33f is along c, with the plane across it clamped. A mean is a third of the trace. The effective polar frequency is that at which one vibration with all the Born charges' strength would give the ions' part of the permittivity. The shifts are means along axis 3, for a field or a strain along it, and linearity is tested only there. Coordinations are Hoppe's effective ones.", "known_errors": ["Mean errors of r²SCAN+rVV10 against measurements at room temperature, with marks that were set beforehand: monoclinic and polar fluorites' static permittivity, 17% on 4 values (mark 25%); bulk yttria-stabilised zirconia's static permittivity, 21% on 4 values (mark 20%) and 44% on 1 change with doping, which misses; doped tetragonal and cubic films' static permittivity, 41% on 6 values (mark 25%), which misses; yttria-stabilised zirconia's optical permittivity, 9% on 1 value (mark 10%).", "For HfO2 and its alloys alone, the sizes were off by these amounts: static permittivity −31 to +145% (8 values).", "For ZrO2 and its alloys alone, the sizes were off by these amounts: static permittivity −11 to +27% (6 values); optical permittivity +9% (1 value).", "Laboratories differ by up to about half on these permittivities. Stiffnesses, piezoelectric constants, strained films and uncompensated vacancies weren't checked against measurements.", "Against denser k-meshes, in one or two doped cells, the semilocal permittivities, stiffnesses and e33 moved by 0.2% at most, and the shears' e by under 2%, but the one k-point splits tetragonal HfO2's two equal principal values by up to 6%.", "In 16 polar cells VASP, along our DFT code's patterns of shifts, differed on average by 2.9% in the ions' part of ε33, 3.7% in e33 and 0.6% in C33.", "In 3 doped hafnias, the standard deviation between two or three quasi-random arrangements was 0 to 2% in the monoclinic phase's mean static permittivity, 1 to 5% in the polar one's, 18 to 39% in the tetragonal one's and 7 to 43% in e33.", "In 5 doped zirconias, the standard deviation between two or three quasi-random arrangements was 0 to 1% in the monoclinic phase's mean static permittivity, 1 to 10% in the polar one's, 2 to 7% in the tetragonal one's and 3 to 32% in e33."], "doubts": ["Some of these results are doubtful; see the notes after them."], "phases": {"polar orthorhombic (Pca2₁)": {"mean_static_permittivity": {"r²SCAN+rVV10": 33.8, "r²SCAN": 33.3, "PBEsol": 34.7, "LDA": 29.7, "HSE06": 31.2}, "static_permittivity_11_22_33": {"r²SCAN+rVV10": [20.6, 35.2, 45.7], "r²SCAN": [20.8, 35.4, 43.7], "PBEsol": [23.3, 38.8, 41.9], "LDA": [21.8, 32.3, 35.1], "HSE06": [20.4, 32.9, 40.3]}, "mean_optical_permittivity": {"r²SCAN+rVV10": 5.05, "r²SCAN": 5.02, "PBEsol": 5.57, "LDA": 5.57, "HSE06": 4.65}, "e33_C_per_m2": {"r²SCAN+rVV10": -2.23, "r²SCAN": -2.0, "PBEsol": -2.76, "LDA": -2.52, "HSE06": -2.12}, "e31_C_per_m2": {"r²SCAN+rVV10": -1.67, "r²SCAN": -2.09, "PBEsol": -4.22, "LDA": -2.55, "HSE06": -2.61}, "e32_C_per_m2": {"r²SCAN+rVV10": -1.85, "r²SCAN": -1.52, "PBEsol": -3.32, "LDA": -2.65, "HSE06": -1.41}, "e15_C_per_m2": {"r²SCAN+rVV10": -0.27, "r²SCAN": -0.34, "PBEsol": -0.45, "LDA": -0.31, "HSE06": -0.42}, "e24_C_per_m2": {"r²SCAN+rVV10": 1.08, "r²SCAN": 1.01, "PBEsol": 0.97, "LDA": 1.08, "HSE06": 0.75}, "d33_pm_per_V": {"r²SCAN+rVV10": -4.9, "r²SCAN": -4.9, "PBEsol": -3.9, "LDA": -4.3, "HSE06": -6.1}, "d31_pm_per_V": {"r²SCAN+rVV10": -5.1, "r²SCAN": -9.9, "PBEsol": -17.1, "LDA": -5.5, "HSE06": -15.4}, "d32_pm_per_V": {"r²SCAN+rVV10": -2.1, "r²SCAN": 0.1, "PBEsol": -5.0, "LDA": -4.2, "HSE06": 2.4}, "d15_pm_per_V": {"r²SCAN+rVV10": -8.5, "r²SCAN": -14.4, "PBEsol": -10.9, "LDA": -5.3, "HSE06": -21.8}, "d24_pm_per_V": {"r²SCAN+rVV10": 18.9, "r²SCAN": 18.0, "PBEsol": 13.1, "LDA": 14.7, "HSE06": 12.0}, "d33f_pm_per_V": {"r²SCAN+rVV10": -6.39, "r²SCAN": -6.04, "PBEsol": -8.26, "LDA": -6.97, "HSE06": -6.29}, "C11_C22_C33_GPa": {"r²SCAN+rVV10": [263, 383, 376], "r²SCAN": [235, 377, 366], "PBEsol": [223, 336, 351], "LDA": [315, 369, 372], "HSE06": [209, 384, 362]}, "C23_C13_C12_GPa": {"r²SCAN+rVV10": [139, 81, 122], "r²SCAN": [139, 66, 114], "PBEsol": [111, 62, 76], "LDA": [125, 99, 122], "HSE06": [140, 47, 110]}, "C44_C55_C66_GPa": {"r²SCAN+rVV10": [68, 33, 79], "r²SCAN": [67, 25, 73], "PBEsol": [71, 45, 93], "LDA": [76, 63, 107], "HSE06": [72, 20, 73]}, "Hill_bulk_and_shear_moduli_GPa": {"r²SCAN+rVV10": [180, 72], "r²SCAN": [166, 65], "PBEsol": [150, 80], "LDA": [192, 93], "HSE06": [153, 62]}, "gap_eV": {"r²SCAN+rVV10": 3.55, "r²SCAN": 3.6, "PBEsol": 3.02, "LDA": 3.05, "HSE06": 5.01}, "lattice_constants_A": {"r²SCAN+rVV10": [5.315, 5.026, 5.065], "r²SCAN": [5.343, 5.033, 5.079], "PBEsol": [5.278, 5.008, 5.047], "LDA": [5.218, 4.973, 5.007], "HSE06": [5.339, 5.013, 5.067]}, "what_explains_them_in_r²SCAN+rVV10": {"volume_per_cation_site_A3": 33.82, "density_g_per_cm3": 5.86, "by_element": {"Ge": {"coordination": 5.0, "bond_A": 1.876, "bader_charge_e": 2.53, "mean_born_charge_e": 4.39, "shift_against_O_pm_per_MV_per_cm": 5.31, "shift_against_O_pm_per_percent_of_strain": -0.44}, "Zr": {"coordination": 6.3, "bond_A": 2.127, "bader_charge_e": 2.69, "mean_born_charge_e": 5.39, "shift_against_O_pm_per_MV_per_cm": 11.81, "shift_against_O_pm_per_percent_of_strain": -1.49}, "Ti": {"coordination": 5.2, "bond_A": 1.951, "bader_charge_e": 2.36, "mean_born_charge_e": 5.39, "shift_against_O_pm_per_MV_per_cm": 6.96, "shift_against_O_pm_per_percent_of_strain": -1.93}, "O": {"coordination": 3.0, "bond_A": 2.091, "bader_charge_e": -1.33, "mean_born_charge_e": -2.66}}, "largest_shear_stress_that_the_held_shape_leaves_GPa": 1.0, "anions'_mean_polar_shift_A": 0.164, "effective_polar_frequency_per_cm": 258, "ions'_part_of_the_permittivity_33": {"linear": 40.6, "between fields of ±1 MV/cm": 231.2}, "with_the_ions_clamped": {"e33_C_per_m2": 0.47, "C33_GPa": 444}, "ions'_part_of_e33_C_per_m2": {"linear": -2.7, "between strains of ±0.5%": -2.73}}}, "tetragonal (P4₂/nmc)": {"mean_static_permittivity": {"r²SCAN+rVV10": 43.3, "r²SCAN": 42.6, "PBEsol": 44.0, "LDA": 38.1, "HSE06": 39.0}, "static_permittivity's_principal_values": {"r²SCAN+rVV10": [18.7, 48.9, 62.2], "r²SCAN": [18.5, 51.1, 58.2], "PBEsol": [20.1, 50.5, 61.5], "LDA": [23.0, 43.6, 47.7], "HSE06": [18.4, 47.5, 51.1]}, "mean_optical_permittivity": {"r²SCAN+rVV10": 5.11, "r²SCAN": 5.08, "PBEsol": 5.59, "LDA": 5.63, "HSE06": 4.71}, "Hill_bulk_and_shear_moduli_GPa": {"r²SCAN+rVV10": [183, 46]}, "gap_eV": {"r²SCAN+rVV10": 3.35, "r²SCAN": 3.4, "PBEsol": 3.0, "LDA": 2.82, "HSE06": 4.8}, "lattice_constants_A": {"r²SCAN+rVV10": [5.23, 5.046, 5.058], "r²SCAN": [5.257, 5.056, 5.069], "PBEsol": [5.209, 5.037, 5.049], "LDA": [5.105, 5.0, 5.022], "HSE06": [5.242, 5.04, 5.055]}, "share_of_Hf_and_Zr_with_eight_bonds_of_those_that_vacancies_allow": {"r²SCAN+rVV10": 0.89, "r²SCAN": 0.75, "PBEsol": 0.82, "LDA": 1.0, "HSE06": 0.68}, "what_explains_them_in_r²SCAN+rVV10": {"volume_per_cation_site_A3": 33.37, "density_g_per_cm3": 5.939, "by_element": {"Ge": {"coordination": 4.0, "bond_A": 1.788, "bader_charge_e": 2.5, "mean_born_charge_e": 3.97, "shift_against_O_pm_per_MV_per_cm": 1.4}, "Zr": {"coordination": 6.4, "bond_A": 2.138, "bader_charge_e": 2.7, "mean_born_charge_e": 5.44, "shift_against_O_pm_per_MV_per_cm": 2.12}, "Ti": {"coordination": 5.3, "bond_A": 1.969, "bader_charge_e": 2.36, "mean_born_charge_e": 5.32, "shift_against_O_pm_per_MV_per_cm": 3.12}, "O": {"coordination": 3.0, "bond_A": 2.087, "bader_charge_e": -1.33, "mean_born_charge_e": -2.67}}, "largest_shear_stress_that_the_held_shape_leaves_GPa": 1.0, "anions'_mean_tetragonal_shift_along_a_b_c_A": [0.33, 0.03, 0.06], "effective_polar_frequency_per_cm": 224, "ions'_part_of_the_permittivity_33": {"linear": 51.9, "between fields of ±1 MV/cm": 52.5}}}, "monoclinic (P2₁/c)": {"mean_static_permittivity": {"r²SCAN+rVV10": 21.8, "r²SCAN": 22.2, "PBEsol": 22.9, "LDA": 21.1, "HSE06": 22.2}, "static_permittivity's_principal_values": {"r²SCAN+rVV10": [17.3, 22.5, 25.6], "r²SCAN": [17.9, 23.3, 25.3], "PBEsol": [18.5, 23.5, 26.9], "LDA": [17.3, 21.8, 24.2], "HSE06": [18.3, 23.9, 24.4]}, "mean_optical_permittivity": {"r²SCAN+rVV10": 4.94, "r²SCAN": 4.91, "PBEsol": 5.4, "LDA": 5.4, "HSE06": 4.56}, "Hill_bulk_and_shear_moduli_GPa": {"r²SCAN+rVV10": [195, 81]}, "gap_eV": {"r²SCAN+rVV10": 3.41, "r²SCAN": 3.38, "PBEsol": 3.01, "LDA": 2.97, "HSE06": 4.74}, "lattice_constants_A": {"r²SCAN+rVV10": [5.339, 5.104, 5.134], "r²SCAN": [5.358, 5.118, 5.143], "PBEsol": [5.308, 5.092, 5.143], "LDA": [5.247, 5.051, 5.113], "HSE06": [5.342, 5.109, 5.127]}, "what_explains_them_in_r²SCAN+rVV10": {"angles_deg": [90.0, 90.0, 98.6], "volume_per_cation_site_A3": 34.58, "density_g_per_cm3": 5.731, "by_element": {"Ge": {"coordination": 5.3, "bond_A": 1.903, "bader_charge_e": 2.51, "mean_born_charge_e": 4.42, "shift_against_O_pm_per_MV_per_cm": 0.8}, "Zr": {"coordination": 6.5, "bond_A": 2.129, "bader_charge_e": 2.68, "mean_born_charge_e": 5.31, "shift_against_O_pm_per_MV_per_cm": 0.65}, "Ti": {"coordination": 5.8, "bond_A": 1.996, "bader_charge_e": 2.36, "mean_born_charge_e": 5.35, "shift_against_O_pm_per_MV_per_cm": 1.34}, "O": {"coordination": 3.2, "bond_A": 2.103, "bader_charge_e": -1.33, "mean_born_charge_e": -2.63}}, "largest_shear_stress_that_the_held_shape_leaves_GPa": 0.9, "effective_polar_frequency_per_cm": 331, "ions'_part_of_the_permittivity_33": {"linear": 18.6, "between fields of ±1 MV/cm": 18.7}}}}, "changes": {"from": "ZrO2, stress-free", "the polar phase's mean static permittivity": {"r²SCAN+rVV10": 8.8, "r²SCAN": 7.5, "PBEsol": 8.3, "LDA": 5.2, "HSE06": 6.4, "methods_agree_on_the_sign": "yes"}, "the polar phase's e33, in C/m²": {"r²SCAN+rVV10": -0.57, "r²SCAN": -0.52, "PBEsol": -1.2, "LDA": -0.74, "HSE06": -0.71, "methods_agree_on_the_sign": "yes"}, "the polar phase's d33 with its plane clamped, in pm/V": {"r²SCAN+rVV10": -1.96, "r²SCAN": -2.14, "PBEsol": -3.97, "LDA": -2.21, "HSE06": -2.73, "methods_agree_on_the_sign": "yes"}, "the tetragonal phase's mean static permittivity": {"r²SCAN+rVV10": -5.4, "r²SCAN": -14.2, "PBEsol": -7.5, "LDA": -2.1, "HSE06": -13.3, "methods_agree_on_the_sign": "yes"}, "the monoclinic phase's mean static permittivity": {"r²SCAN+rVV10": 2.0, "r²SCAN": 2.1, "PBEsol": 2.3, "LDA": 1.6, "HSE06": 3.0, "methods_agree_on_the_sign": "yes"}}, "r²SCAN+rVV10_structure_of_the_polar_phase": {"cell_A": [[10.629, 0.0, 0.0], [0.0, 10.051, 0.0], [0.0, 0.0, 10.13]], "fractional_positions": {"Ge": "0.9713 0.0072 0.9946; 0.4784 0.4923 0.4826", "Zr": "0.9803 0.9913 0.5077; 0.0113 0.7681 0.7668; 0.0200 0.7652 0.2526; 0.9871 0.4969 0.9999; 0.9969 0.5038 0.4981; 0.0117 0.2574 0.7519; 0.0066 0.2510 0.2459; 0.7526 0.9864 0.7513; 0.7667 0.9935 0.2441; 0.7254 0.7376 0.9804; 0.7360 0.7519 0.4970; 0.7671 0.4974 0.2523; 0.7354 0.2636 0.0015; 0.7422 0.2635 0.5084; 0.4957 0.9910 0.9892; 0.4914 0.9991 0.5006; 0.4958 0.7306 0.7293; 0.5172 0.7562 0.2504; 0.4795 0.4800 0.0201; 0.5172 0.2657 0.7522; 0.2674 0.0020 0.7549; 0.2732 0.9961 0.2472; 0.2434 0.7537 0.0063; 0.2341 0.7679 0.5102; 0.2644 0.4985 0.7580; 0.2562 0.4897 0.2594; 0.2335 0.2491 0.0029; 0.2286 0.2525 0.4943", "Ti": "0.7811 0.4977 0.7390; 0.5325 0.2438 0.2510", "O": "0.8494 0.8618 0.8799; 0.8840 0.8556 0.6289; 0.8594 0.8588 0.3730; 0.9220 0.8903 0.1264; 0.9189 0.6032 0.8343; 0.8214 0.5915 0.5806; 0.9278 0.6024 0.3333; 0.8246 0.6022 0.0839; 0.8532 0.3640 0.8671; 0.9061 0.3672 0.6205; 0.8571 0.3617 0.3724; 0.8896 0.3623 0.1204; 0.9266 0.0939 0.8399; 0.8225 0.1003 0.5939; 0.9240 0.0986 0.3397; 0.8263 0.1027 0.0794; 0.5971 0.8671 0.8619; 0.6352 0.8796 0.6167; 0.6118 0.8984 0.3662; 0.6567 0.8814 0.1123; 0.6733 0.6285 0.8098; 0.5652 0.6318 0.5615; 0.6801 0.6575 0.3260; 0.5737 0.6429 0.0833; 0.5968 0.3749 0.8996; 0.6722 0.3751 0.6613; 0.5977 0.3904 0.4005; 0.6401 0.3837 0.1436; 0.6690 0.1354 0.8511; 0.5793 0.1532 0.5882; 0.6803 0.1608 0.3318; 0.5744 0.1464 0.1003; 0.3503 0.8646 0.8754; 0.3901 0.8751 0.6253; 0.3643 0.8658 0.3759; 0.4083 0.8619 0.1211; 0.4192 0.6018 0.8579; 0.3280 0.6324 0.6185; 0.4285 0.5986 0.3429; 0.3230 0.5943 0.0994; 0.3541 0.3590 0.8824; 0.4238 0.4022 0.6344; 0.3474 0.3848 0.4052; 0.3927 0.3470 0.1505; 0.4286 0.1018 0.8308; 0.3285 0.1102 0.5839; 0.4323 0.1178 0.3328; 0.3240 0.0886 0.0719; 0.0929 0.9006 0.9073; 0.1354 0.8967 0.6425; 0.1106 0.8957 0.3882; 0.1690 0.8636 0.1517; 0.1676 0.6561 0.8432; 0.0715 0.6602 0.5943; 0.1739 0.6460 0.3546; 0.0752 0.6455 0.0926; 0.1051 0.3932 0.8735; 0.1540 0.3934 0.6231; 0.1015 0.3841 0.3712; 0.1388 0.3808 0.1249; 0.1766 0.1607 0.8266; 0.0697 0.1539 0.5798; 0.1785 0.1558 0.3209; 0.0680 0.1345 0.0747"}}, "notes_on_the_results": {"doubts": ["In r²SCAN+rVV10, r²SCAN and HSE06 the polar cell lies 34 to 37% of the way from the pure phase to the tetragonal phase, so its piezoelectric constants can be far from an undistorted one's.", "The polar phase's softest strain has a modulus of 30 GPa in r²SCAN+rVV10, 22 GPa in r²SCAN, 43 GPa in PBEsol, 62 GPa in LDA and 17 GPa in HSE06, so the constants d that involve it are uncertain.", "The polar phase's ions don't respond linearly to fields of ±1 MV/cm in r²SCAN+rVV10, so its linear values may hold only for much smaller ones.", "In r²SCAN and HSE06 the tetragonal cell has distorted with the cell's own period, and only 68 to 75% of the Hf and Zr that could have eight bonds keep them. That can halve its permittivity. The other methods are in a less distorted form."]}, "run_times": ["one phase's search with PET-MAD, and its r²SCAN+rVV10 relaxations in our DFT code, 6 runs (96 atoms): 140 to 1,060 s each on 8 vCPUs (AMD EPYC, Intel Xeon).", "r²SCAN+rVV10 relaxations and responses to fields and strains, for 3 phases, in our DFT code (96 atoms): 4,168 s on 16 vCPUs (Intel Xeon).", "the phases relaxed again in r²SCAN, in our DFT code, with steps from PET-MAD (96 atoms): 201 s on 8 vCPUs (Intel Xeon).", "r²SCAN relaxations and responses to fields and strains, for 3 phases, in our DFT code (96 atoms): 3,289 s on 16 vCPUs (Intel Xeon).", "the phases relaxed again in PBEsol, in our DFT code, with steps from PET-MAD (96 atoms): 409 s on 8 vCPUs (Intel Xeon).", "PBEsol relaxations and responses to fields and strains, for 3 phases, in our DFT code (96 atoms): 1,289 s on 16 vCPUs (Intel Xeon).", "the phases relaxed again in LDA, in our DFT code, with steps from PET-MAD (96 atoms): 228 s on 8 vCPUs (Intel Xeon).", "LDA relaxations and responses to fields and strains, for 3 phases, in our DFT code (96 atoms): 3,814 s on 16 vCPUs (Intel Xeon).", "HSE06 relaxations and responses to fields and strains, for 3 phases, in our DFT code (96 atoms): 375 s on one H100."]}